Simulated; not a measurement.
{"formula": "ReCl3", "space_group": "R-3m", "property": "relaxed structure and ground state", "method": {"name": "revPBE", "program": "dft", "in_general": "The crystal is relaxed with density functional theory in a plane-wave PAW code, using revPBE, a GGA functional, with spin. DFT starts from a learned potential's guess (PET-MAD or PET-OMat) where that lies near the starting structure, and from the starting structure too where the guess goes far. A few collinear magnetic orders are tried wherever a moment survives, and the relaxation keeps the starting symmetry unless such an order lowers it. All this is at 0 K, for perfectly ordered crystals, without zero-point energy, spin–orbit coupling, a Hubbard U or long-range dispersion forces."}, "caution": "Some of these results are doubtful; see the notes after them.", "values": {"volume_Å3_per_atom": 39.62, "density_g_per_cm3": 3.07, "formation_energy_eV_per_atom": -0.652, "band_gap_eV": 1.16, "least_direct_gap_eV": 1.19, "magnetic_order": "none"}, "structure": {"cell": {"a": 10.498, "c": 29.888}, "sites": [["Re", "18h", 0.0776, 0.9224, 0.2918], ["Cl", "18h", 0.1056, 0.8944, 0.2178], ["Cl", "18h", 0.1064, 0.8936, 0.3702], ["Cl", "18h", 0.1542, 0.8458, 0.7077]], "relaxed_in": "revPBE", "starting_structure": "a measured one from the Crystallography Open Database", "before_relaxation": {"space_group": "R-3m", "cell": {"a": 10.33, "c": 20.36}, "sites": [["Re", "18h", 0.0803, 0.9197, 0.2738], ["Cl", "18h", 0.0957, 0.9043, 0.1622], ["Cl", "18h", 0.1041, 0.8959, 0.3898], ["Cl", "18h", 0.1585, 0.8415, 0.7213]]}}, "measured": ["The calculation began from the structure of COD 4343759 (Cotton and Mague, Inorganic Chemistry 3, 1402, 1964)."], "notes_on_the_results": {"notes": ["Relaxed ReCl₃: space group R-3m, 24 atoms in the primitive cell, 39.62 Å³ per atom, 3.07 g/cm³", "Neighbours: Re has 5 Cl at 2.27 to 2.72 Å and 2 Re at 2.44 Å. Cl1 has 1 Re at 2.27 Å. Cl2 has 2 Re at 2.40 and 2.72 Å (105° apart). Cl3 has 2 Re at 2.43 Å (60° apart).", "The strongest bonds, judged by their lengths, form layers, and the shortest contact between those is Cl–Cl at 5.15 Å.", "DFT ends in this structure both from the starting structure and from a learned potential's guess.", "Formation energy: −0.652 eV per atom, from hcp Re (space group P6_3/mmc) and Cl₂ molecules.", "Magnetism: no moments. No lower state came from starting with parallel or opposed spins.", "Band gap (revPBE): 1.16 eV, indirect, from the zone-boundary point k = (0.5, 0, 0.5) to the zone-boundary point k = (0, 0, 1.5). The least direct gap is 1.19 eV, at the zone-boundary point k = (0.5, 0, 0.5). Here k is in the reciprocal axes of the conventional cell."], "on_the_method": {"caveats": ["Its layers, chains or molecules are all but unbound in this functional, so its volume probably depends on where the relaxation stopped."]}}, "run_times": {"this_calculation": ["revPBE single point, 4 runs (24 atoms): from 11 s (2×2×2 k-mesh, light settings) to 22 s (2×2×2 k-mesh, spin-polarised, light settings) on 4 vCPUs (AMD EPYC), summing to 68 s.", "revPBE relaxation, 3 runs (24 atoms): from 8 s (16 k-points, 2 steps) to 34 s (3×3×3 k-mesh, 25 steps) on 16 vCPUs (AMD EPYC), summing to 51 s.", "revPBE relaxation, 2 runs (24 atoms): 11 s (16 k-points, 2 steps) and 44 s (3×3×3 k-mesh, 13 steps) on 4 vCPUs (AMD EPYC).", "revPBE single point with band energies, 2 runs (24 atoms, 16 k-points): 17 s (bands at 9 k-points) and 23 s (bands at 14 k-points) on 4 vCPUs (AMD EPYC).", "Together these used 24 vCPU-minutes."]}}